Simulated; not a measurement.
{"formula": "HoPt2", "space_group": "Fd-3m", "property": "a structure, formation energy and energy above competing phases from up to four learned potentials", "method": {"name": "a look by learned potentials, starting from the crystal as relaxed in r²SCAN", "program": "UPET 0.3.1; MACE 0.3.16; ASE 3.30", "run_in": "the learned potential PET-OMat", "as_run": ["Learned potentials relaxed the crystal again, with its symmetry kept, so the structure and all values here come from their relaxations and not from DFT's. They give no moments and no gap. This is PET-OMat's structure."], "in_general": "Up to four learned potentials, and not DFT, relax the crystal, its elements and its likeliest competing phases: PET-MAD 1.6 and PET-OMATPES, which learned r²SCAN, and PET-OMat and MACE-MPA-0, which learned PBE. The first that suits it gives the values. None has dispersion or tells magnetic orders apart. For nine in ten dense, nonmagnetic crystals, volume was within 1% of r²SCAN's, and energy above competing phases within 25 meV per atom. ASE relaxes each structure, and our own scripts compare their energies. A gas is taken as a solid, with a fixed correction to r²SCAN's gas in the potentials that learned that functional.", "caveats": ["PET-OMat learned PBE, so this tool's usual accuracy against r²SCAN doesn't hold here. In our tests its volumes were typically 2% larger than r²SCAN's, and its formation energies up to 0.3 eV per atom higher, though most of that cancelled in the energy above competing phases.", "Our PAW files hold the 4f electrons of Ho in the core, as those of a trivalent ion, so its 4f moments and levels are left out unless a method treats that shell by name."]}, "notes": ["potential | learned from | space group | volume (Å³ per atom) | formation energy (eV per atom) | height above the lowest mixture (meV per atom) | height above the formula's lowest other listed structure (meV per atom)", "PET-MAD is left out, since it didn't learn Ho soundly. PET-OMATPES is left out, since it learned Ho with 4f in the valence, where our DFT holds it in the core.", "PET-OMat learned PBE, so this tool's usual accuracy against r²SCAN doesn't hold here. In our tests its volumes were typically 2% larger than r²SCAN's, and its formation energies up to 0.3 eV per atom higher, though most of that cancelled in the energy above competing phases.", "Fixed settings of the potentials' relaxations of a crystal and its competing phases, unless a run says otherwise: BFGS moves the atoms and the cell together, in steps of up to 0.15 Å, until the forces are under 0.003 eV/Å or ten energies in a row lie within 0.04 meV per atom. It stops after 300 steps, or fewer in a cell of over 20 atoms, and has then settled only if its energy moved by under 2 meV per atom in the last fifth of those steps."], "structure": {"origin_choice": 2, "cell": {"a": 7.614}, "sites": [["Ho", "8a", 0.125, 0.125, 0.125], ["Pt", "16d", 0.5, 0.5, 0.5]], "relaxed_in": "r²SCAN", "starting_structure": "a measured one from the Crystallography Open Database"}, "values": {"volume_in_a_learned_potential_at_its_own_relaxed_structure_in_Å³_per_atom": 18.77, "formation_energy_in_a_learned_potential_at_its_own_relaxed_structures_in_eV_per_atom": -1.118, "energy_above_competing_phases_in_a_learned_potential_at_its_own_relaxed_structures_in_meV_per_atom": 30}, "notes_on_the_results": {"notes": ["Learned potentials relaxed the crystal again, with its symmetry kept, so the structure and all values here come from their relaxations and not from DFT's. They give no moments and no gap. This is PET-OMat's structure.", "Relaxed HoPt₂: space group Fd-3m, 6 atoms in the primitive cell, 18.77 Å³ per atom, 16.37 g/cm³", "{\"group\": \"Fd-3m\", \"origin\": 2, \"cell\": {\"a\": 7.666}, \"sites\": [[\"Ho\", \"8a\", 0.125, 0.125, 0.125], [\"Pt\", \"16d\", 0.5, 0.5, 0.5]]}", "Neighbours: Ho has 12 Pt at 3.18 Å and 4 Ho at 3.32 Å. Pt has 6 Pt at 2.71 Å and 6 Ho at 3.18 Å [icosahedron].", "PET-OMat | PBE | Fd-3m | 18.77 | −1.118 | 28 | 30", "MACE-MPA-0 | PBE | Fd-3m | 18.82 | −1.128 | 24 | 37", "Each potential's energies are on its own scale. It relaxed the elements too, and the listed phases that were likeliest to compete: 3 compounds of other formulas and one other structure of this formula. In PET-OMat the energy above these competing phases is 30 meV per atom, which is the height above the lowest other listed structure.", "In each potential, the lowest mixture is 67% Ho₃Pt₅ (from Alexandria, space group Cmcm) and 33% HoPt₃ (from the Materials Project, space group Pm-3m), by atoms. In each potential, the formula's lowest other listed structure is HoPt₂ (structure by analogy, space group Cmcm).", "Relaxing the crystal took 2 steps in PET-OMat and 3 steps in MACE-MPA-0."]}, "run_times": {"this_calculation": ["The learned potentials MACE-MPA-0 and PET-OMat, relaxation in each, 7 runs: from 8 s (6 atoms) to 16 s (16 atoms) on 4 vCPUs (AMD EPYC), summing to 82 s.", "The learned potentials MACE-MPA-0, PET-MAD, PET-OMat and PET-OMATPES, relaxation in each (1 atom): 28 s on 4 vCPUs (AMD EPYC).", "Together these used 7.3 vCPU-minutes."]}}